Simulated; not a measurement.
{"title": "Diffusion of Y through WC, by W vacancies", "series": ["Guests in WC, on the W site", "Y in conducting carbides, on a metal's site"], "method": "Plane-wave PAW DFT in our DFT code, in a neutral periodic cell of the ideal crystal, of fixed size, at 0 K, with no zero-point energy or spin–orbit coupling. The learned potential PET-OMat-S 1.0 proposed starting structures, and gives none of the values. r²SCAN relaxed them with quicker settings: a 2×2×2 k-mesh, a smearing of 0.2 eV, coarser grids, larger cores for a host's late metals, and plane waves that fade out around 390 eV. r²SCAN's energies are single points at those structures, on a 6×6×6 mesh (interpolated from a coarser one) with that cutoff at 390 eV and a search for lower electronic and magnetic states, and are extrapolated from a smearing of 0.1 eV to none. PBEsol, RPBE and optB86b-vdW gave single points on the coarse mesh, with spin only where r²SCAN has moments and with those structures stretched to each one's own lattice, and take r²SCAN's correction for the mesh.", "search": "The potential found 19 forms and tried 121 paths between them. r²SCAN then made 16 relaxations, screened the saddles that could matter by single points, and made 6 climbing-image elastic bands, from bent starts. No saddle's vibrations were calculated. The search allows one vacancy, within 5.2 Å of the guest, and at most one host atom on a wrong site, so it leaves out clusters of vacancies. This is diffusion through the perfect lattice, while in a real film grain boundaries are often much faster.", "definitions": "The migration barrier is the highest saddle of the lowest path found on which the guest can travel without end, over the defect's lowest form. The pair has to travel as a whole, so the vacancy must also get round the guest, or leave it and come back. A binding energy is positive where the two attract. The activation energies are the highest saddle over the lone guest on its site, with and without the cost of making the vacancy, and hold at low temperature while few guests are paired. But where a vacancy costs less than the binding energy, most guests on these sites are paired in equilibrium, so the one with equilibrium vacancies counts from the pair, and equals the migration barrier. Clusters aren't allowed for. A guest that prefers another sort of site has to pay that difference too. A removed host atom goes to a reservoir at either of two limits. Each is where the host meets that pure element (body-centred cubic W; diamond) or, if that comes first, where the other element's vacancies cost nothing. Each method has its own limits, which are named as in r²SCAN. These are outer bounds, which ignore antisites, the host's other compounds and any that the guest would form. A relaxation volume is by how much the defect would swell the crystal at a fixed shape (which the bulk modulus also assumes), and directions are on the conventional cell's three axes.", "known_errors": "Against measurements, the main method's activation energies with equilibrium vacancies, taken at a pure element's chemical potential or midway between the two and not at these records' narrower limits, were 51% off on average (2.25 eV, and at worst 101% too high, for Mo in MoSi₂) for 10 cases in TiC, ZrC, NbC, NiAl, MoSi₂, TiSi₂, CoSi₂ and TiN, and 9 were too high. That misses our mark for the values. The other functionals erred alike. The cell's size and the search's limits explain a part. The rest, which wasn't tested, is probably that real samples are off stoichiometry, and diffuse by clusters of defects or along boundaries. So diffusion in a real film may be many decades faster. The barrier wasn't checked apart from the other terms. In tests, a final mesh 1.6 times as dense moved 9 barriers by 0.01 eV on average (0.4% of their size, and 0.03 eV at most), and 21 vacancies' formation energies by 0.03 eV on average (1.4% of their size, and 0.13 eV at most). Cells of twice the size moved 14 barriers by 0.09 eV on average (3.0% of their size, and 0.39 eV at most), and 12 vacancies' formation energies by 0.07 eV on average (2.3% of their size, and 0.29 eV at most). VASP in our DFT code's place moved 7 barriers by 0.01 eV on average (0.3% of their size, and 0.02 eV at most), and 4 vacancies' formation energies by 0.01 eV on average (0.3% of their size, and 0.02 eV at most). The search can miss a lower path or form. Of 53 routes that a test searched again, twice as hard and with other potentials, 4 ended with a saddle or a resting form over 0.1 eV lower, and 2 with one that much higher, by up to 23% of the barrier. Binding energies are less sure in proportion. The denser mesh moved 7 of them by 0.03 eV on average (9% of their size, and 0.06 eV at most), and the larger cells moved 10 by 0.04 eV (10%, and 0.14 eV at most).", "doubts": ["Some of these results are doubtful; see the notes after them."], "host": {"name": "WC", "structure": "WC type", "space_group": "P-6m2 (187)", "r²SCAN lattice constants, Å": [2.913, 2.913, 2.836], "r²SCAN bulk modulus, GPa": 404, "supercell": "128 sites, at least 11.34 Å from their images", "formation energy, eV per atom": {"r²SCAN": -0.23, "PBEsol": -0.25, "RPBE": -0.2, "optB86b-vdW": -0.25}, "r²SCAN mean Bader charges, e": {"W": 1.49, "C": -1.49}, "r²SCAN chemical potentials, in eV from the pure elements'": {"W-rich": {"W": 0.0, "C": -0.46}, "C-rich": {"W": -0.46, "C": 0.0}}}, "values": {"migration barrier, eV": {"r²SCAN": 4.27, "PBEsol": 4.49, "RPBE": 4.21, "optB86b-vdW": 4.29}, "vacancy's formation energy, eV": {"against pure W": {"r²SCAN": 6.5, "PBEsol": 6.75, "RPBE": 6.06, "optB86b-vdW": 6.54}, "W-rich": {"r²SCAN": 6.5, "PBEsol": 6.75, "RPBE": 6.06, "optB86b-vdW": 6.54}, "C-rich": {"r²SCAN": 6.04, "PBEsol": 6.26, "RPBE": 5.66, "optB86b-vdW": 6.05}}, "activation energy with equilibrium vacancies, eV": {"W-rich": {"r²SCAN": 9.3, "PBEsol": 9.75, "RPBE": 8.83, "optB86b-vdW": 9.44}, "C-rich": {"r²SCAN": 8.83, "PBEsol": 9.26, "RPBE": 8.42, "optB86b-vdW": 8.95}}, "binding energy of the lowest pair, eV": {"r²SCAN": 1.48, "PBEsol": 1.49, "RPBE": 1.44, "optB86b-vdW": 1.39}, "activation energy at a fixed concentration of vacancies, eV": {"r²SCAN": 2.79, "PBEsol": 3.0, "RPBE": 2.76, "optB86b-vdW": 2.9}, "r²SCAN binding energy of a pair 5.05 Å apart, partly with the quicker settings, eV": 0.26, "the path's highest hop that moves the guest": {"in which": "the guest moves 2.53 Å", "its top over the lowest pair, eV": {"r²SCAN": 1.23, "PBEsol": 1.42, "RPBE": 1.32, "optB86b-vdW": 1.36}}, "directions": "That barrier is for travel within the (0 0 1) plane or any equivalent. A vacancy that goes further than 5.2 Å from the guest wasn't tried, and might open more directions at that barrier.", "migration barrier in all three dimensions (an upper bound), eV": {"r²SCAN": 4.49, "PBEsol": 4.58, "RPBE": 4.25, "optB86b-vdW": 4.41}, "agreement": "r²SCAN, PBEsol, RPBE and optB86b-vdW put the migration barrier from 4.21 to 4.49 eV, a spread of 7% of r²SCAN's value."}, "rates": {"about": "Each is log₁₀ of a rate in s⁻¹, as ν exp(−E/kT) with that functional's energy. ν is 3.6 THz, the frequency in a sine-shaped well of the limiting hop's r²SCAN height, length and mass. That leaves out the entropy and the number of equivalent hops, which can add two or more decades, and an error of 0.1 eV is 0.75 decades at 400 °C.", "one pair's passages over the highest saddle": {"100 °C": {"r²SCAN": -45.1, "PBEsol": -48.1, "RPBE": -44.3, "optB86b-vdW": -45.4}, "400 °C": {"r²SCAN": -19.4, "PBEsol": -21.0, "RPBE": -19.0, "optB86b-vdW": -19.6}, "800 °C": {"r²SCAN": -7.5, "PBEsol": -8.5, "RPBE": -7.2, "optB86b-vdW": -7.6}}}, "the lowest form, in r²SCAN": {"form": "The guest is on a site of W, 0.4 Å from its centre. Empty site: W (2.4 Å from the guest).", "guest's nearest atoms' distances, Å": {"C": [2.28, 2.28, 2.29, 2.52, 2.52, 2.53]}, "guest's Bader charge, e": 1.65, "guest's Bader volume, Å³": 12.1, "guest's moment, μB": 0.0, "relaxation volume, Å³": 5.9, "atoms around the guest (x y z from it, Å)": "C -1.76 -1.02 1.05; C 0.00 2.03 1.05; C 1.76 -1.02 1.04; C 0.00 1.73 -1.84; C -1.50 -0.87 -1.84; C 1.50 -0.87 -1.84; W -1.47 2.57 -0.40; W -2.96 -0.01 -0.40; W -1.49 -2.56 -0.40; W 1.47 2.57 -0.40; W 1.49 -2.56 -0.40; W 2.96 -0.01 -0.40; W 0.00 0.00 -3.19"}, "the highest saddle, in r²SCAN": {"on a hop in which": "an atom of W moves 2.83 Å", "that atom's nearest atoms' distances, Å": {"C": [1.96, 1.96, 2.4, 2.4, 2.51, 2.51], "W": [2.47]}, "guest's nearest atoms' distances, Å": {"C": [2.27, 2.27, 2.34, 2.34, 2.41, 2.41], "W": [2.87, 2.87, 2.87, 2.89]}, "guest's Bader charge, e": 1.66, "guest's Bader volume, Å³": 11.2, "guest's moment, μB": 0.0, "relaxation volume, Å³": 8.4, "atoms around the guest (x y z from it, Å)": "C 1.26 -1.02 1.58; C 1.26 -1.02 -1.58; C -0.20 1.78 -1.50; C -0.20 1.78 1.50; C -1.66 -0.90 1.49; C -1.66 -0.90 -1.49; W -0.18 -0.04 -2.86; W -0.18 -0.03 2.86; W 1.28 -2.57 0.00; W 1.25 2.60 0.00; W -1.66 2.54 0.00; W -1.63 -2.57 0.00; W -3.05 -0.04 0.00; C 2.59 1.72 -1.49; C 2.59 1.72 1.49"}, "path": {"about": "Energies here are r²SCAN's with the quicker settings, over form A, which is the lowest with the final ones. These hops can be repeated without end, and each round advances the guest by 2.52 Å along [1 -1 0] on average.", "forms": {"A": {"energy, eV": 0.0, "form": "The guest is on a site of W, 0.4 Å from its centre. Empty site: W (2.4 Å from the guest)."}, "B": {"energy, eV": 0.46, "form": "The guest is on a site of W, 0.19 Å from its centre. Empty site: W (2.7 Å from the guest)."}, "C": {"energy, eV": 1.22, "form": "The guest is on a site of W, 0.01 Å from its centre. Empty site: W (5.0 Å from the guest)."}, "D": {"energy, eV": 1.27, "form": "The guest is on a site of W, 0.02 Å from its centre. Empty site: W (5.0 Å from the guest)."}}, "hops": [{"from": "B", "to": "C", "in which": "an atom of W moves 2.83 Å", "top, eV": 4.34}, {"from": "C", "to": "B", "in which": "an atom of W moves 2.83 Å", "top, eV": 4.34}, {"from": "B", "to": "D", "in which": "an atom of W moves 2.81 Å", "top, eV": 4.13}, {"from": "D", "to": "B", "in which": "an atom of W moves 2.81 Å", "top, eV": 4.13}, {"from": "B", "to": "B", "in which": "the guest moves 2.53 Å", "top, eV": 1.26}]}, "notes_on_the_results": {"doubts": ["In r²SCAN the guest and a vacancy on the W sites still attract by 0.26 eV when 5.05 Å apart. If that comes from the cell's size, that site's solution, binding and activation energies are off by up to as much."]}, "run_times": ["r²SCAN relaxation of the perfect supercell, in our DFT code (128 atoms): 47 s on 16 vCPUs (AMD EPYC).", "r²SCAN single points at the full cutoff, on the fine mesh with a search for lower electronic states, and on the coarse mesh, in our DFT code, 2 runs (127 to 128 atoms): 577 to 744 s each on 16 vCPUs (AMD EPYC).", "single points in PBEsol, RPBE, optB86b-vdW, in our DFT code, 2 runs (127 to 128 atoms): 96 to 97 s each on 8 vCPUs (AMD EPYC).", "relaxations of a reference crystal or molecule in each functional, in our DFT code, 8 runs (1 to 8 atoms): 4 to 22 s each on 8 vCPUs (AMD EPYC, Intel Xeon).", "a search for forms and paths with the learned potential PET-OMat-S 1.0, which only proposes structures (127 atoms): 1,578 s on 8 vCPUs (AMD EPYC).", "a stretch of the search for the lowest path, which is many r²SCAN relaxations and elastic bands, in our DFT code (127 atoms): 161 s on one H100.", "r²SCAN single points at the full cutoff, on the fine mesh with a search for lower electronic states, and on the coarse mesh, in our DFT code, 6 runs (127 to 128 atoms): 27 to 47 s each on one H100.", "single points in PBEsol, RPBE, optB86b-vdW, in our DFT code, 2 runs (127 to 128 atoms): 22 to 33 s each on one H100.", "a search for single sites' forms with the learned potential PET-OMat-S 1.0, which only proposes structures, 2 runs (127 to 128 atoms): 75 to 351 s each on 4 vCPUs (AMD EPYC).", "r²SCAN relaxations of one site, in our DFT code, 2 runs (127 to 128 atoms): 47 to 96 s each on 8 vCPUs (AMD EPYC, Intel Xeon 6975P-C)."]}